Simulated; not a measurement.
{"formula": "NbFeSb", "space_group": "F-43m", "property": "the elastic constants, and the bulk, shear and Young's moduli", "method": {"name": "small strains, starting from the crystal as relaxed in LDA", "program": "our DFT code", "run_in": "LDA", "as_run": ["Our DFT code strained the relaxed crystal, in LDA."], "in_general": "The cell is strained slightly along each independent direction, its atoms are relaxed, and the elastic constants are read from the stresses, in the ground state's own method and magnetic order. The moduli are Hill's means for a dense polycrystal at 0 K. They say how a perfect crystal gives at first, and nothing of when it yields or breaks. Our DFT code, VASP or ABINIT gives the forces and stresses, and our own scripts fit the constants to them. Outside our DFT code they also relax the atoms, and they correct VASP's stress for its cutoff."}, "notes": ["Our DFT code strained the relaxed crystal, in LDA."], "values": {"bulk_modulus_in_GPa": 194, "shear_modulus_in_GPa": 90, "Young's_modulus_in_GPa": 235}, "structure": {"cell": {"a": 5.846}, "sites": [["Nb", "4a", 0, 0, 0], ["Fe", "4c", 0.25, 0.25, 0.25], ["Sb", "4b", 0.5, 0.5, 0.5]], "relaxed_in": "LDA", "starting_structure": "a calculated one from the Materials Project"}, "notes_on_the_results": {"notes": ["Elastic constants in GPa (atoms relaxed under strains of about 1%): C₁₁ = 358, C₁₂ = 112, C₄₄ = 73.4.", "A polycrystal, by Hill's mean: bulk modulus 194 GPa, shear modulus 90.4 GPa, Young's modulus 235 GPa, Poisson's ratio 0.30."]}, "run_times": {"this_calculation": ["Our DFT code, LDA relaxation in a fixed cell for the elastic constants, 2 runs (3 atoms, 1,024 k-points, 4 steps): 11 s each on 4 vCPUs (AMD EPYC)."]}}